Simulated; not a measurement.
{"formula": "RhPd2Pt", "space_group": "P4/mmm", "property": "orbital make-up of the electronic states", "method": {"name": "r²SCAN, with Löwdin's projections of the states", "program": "our DFT code", "known_error": "In our tests on 61 crystals, our DFT code and VASP agreed within 0.05 eV on a centre and 1 point on a share nine times in ten, but another choice of orbitals often changes a share by 10 to 60% of itself, and typically moves a centre by 0.1 eV, or by 0.3 for an early metal's d and 0.7 for a metal's p."}, "notes": ["Our DFT code projects the states on free atoms' orbitals, made orthogonal by Löwdin's method, and our own script averages over energy, so counts and shares are approximate.", "A shell's centre is the mean energy of the middle 80% of its filled states, over all its element's atoms, and its marks are the means around their 10% and 90% points. Its count includes its share of the bonds, so a formally empty shell has one too.", "Energies are from the Fermi level, and states are counted down to −12 eV. A shell may have gaps between its marks, so its centre is a mean and needn't be a level. Weight in a distant band can pull a mark far out, and the centre too.", "Densities of states are of both spins, and are converged to about 5%, except beside narrow peaks and in dips. Those at the Fermi level are averaged over about 0.1 eV, so beside a steep edge they take in its tail.", "The rest of the states lies in shells that aren't named, such as most elements' outer s, or in no orbital, as between the atoms. Most metals' empty p shells aren't projected on, so their neighbours' counts and shares take in part of that weight.", "These states are calculated without spin–orbit coupling, which would split Pt 5d.", "The remaining notes are on the crystal's structure and ground state.", "The magnetic orders were compared without spin–orbit coupling, which is strong on Rh, and can change which is lowest.", "r²SCAN can give a metal moments that are too large, or that the real one lacks, and can choose the wrong order."], "values": {"filled_shells": {"Rh 4d": {"electrons_per_atom": 8.1, "centre_eV": -2.68, "lower_mark_eV": -5.1, "upper_mark_eV": -0.5}, "Pd 4d": {"electrons_per_atom": 9.2, "centre_eV": -2.97, "lower_mark_eV": -5.2, "upper_mark_eV": -0.7}, "Pt 5d": {"electrons_per_atom": 9.0, "centre_eV": -2.97, "lower_mark_eV": -5.4, "upper_mark_eV": -0.5}}, "states_at_the_fermi_level_per_eV_per_atom": 1.1, "mean_states_per_eV_per_atom_in_ranges_from_the_fermi_level": {"−1.5 to 0 eV": 1.5, "−0.3 to 0 eV": 1.48, "0 to 0.3 eV": 0.89, "0 to 1.5 eV": 0.65}, "shares_at_the_fermi_level_percent": {"Pd 4d": 40, "Rh 4d": 29, "Pt 5d": 25, "the rest": 6}, "states_at_the_fermi_level_per_eV_per_atom_of_its_element": {"Rh 4d": 1.27, "Pd 4d": 0.87, "Pt 5d": 1.1}}, "structure": {"cell": {"a": 2.737, "c": 7.918}, "sites": [["Rh", "1a", 0, 0, 0], ["Pd", "2h", 0.5, 0.5, 0.2437], ["Pt", "1b", 0, 0, 0.5]], "relaxed_in": "r²SCAN", "starting_structure": "a calculated one from the Alexandria database"}, "ground_state": {"method": "r²SCAN", "program": "our DFT code", "energy_above_hull_meV_per_atom": 48, "magnetic_order": "ferromagnetic"}, "notes_on_the_results": {"notes": ["Within 1.5 eV of the Fermi level the density of states, per eV and atom and averaged over about 0.1 eV, is highest (1.71) at −0.40 eV. Within 1.5 eV of the Fermi level it is lowest (0.26) at the upper end of that range."]}, "run_times": {"this_property": ["Our DFT code, r²SCAN single point with density of states (4 atoms, 845 k-points, 5,184-point k-mesh for the density of states, spin-polarised): 89 s on 4 vCPUs (Intel Xeon).", "Our DFT code, r²SCAN single point with density of states (4 atoms, 2,800 k-points, 5,184-point k-mesh for the density of states, spin-polarised): 22 s on 16 vCPUs (Intel Xeon).", "Together these used 12 vCPU-minutes."]}}